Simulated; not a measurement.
{"material": "amorphous Zr₆₃Si₂₉Hf₈ oxide", "nominal_atomic_percent": {"Hf": 2.67, "O": 66.67, "Si": 9.67, "Zr": 21.0}, "how_its_cells_were_made": "The learned potential PET-MAD-S 1.6 cooled 6 melts of about 100 atoms (starting temperature 3900 to 4500 K) at 85 to 98 K/ps, with its pressure corrected to DFT's, to 45% of their starting temperature, and then to 300 K in a few ps. VASP, in r²SCAN+rVV10 without spin, then relaxed each glass's atoms and volume at 0 K. Springs kept the hot anions from pairing. So fast a quench leaves more disorder than a real glass has, and the composition may really crystallise or unmix.", "cell": "Number 5 of 6. One cell's values scatter about the glass's.", "atoms_in_the_cell": {"Hf": 2, "O": 66, "Si": 10, "Zr": 21}, "structure": {"method": "A learned potential's quench, last relaxed in r²SCAN+rVV10 by our DFT code.", "cubic_cell_side_angstrom": 10.717, "positions_angstrom": {"Hf": [[5.74, 6.75, 6.51], [3.6, 2.69, 2.75]], "O": [[7.83, 6.09, 6.73], [5.05, 0.53, 9.14], [0.46, 10.17, 6.0], [7.2, 1.08, 0.76], [4.13, 6.76, 3.5], [8.57, 0.45, 6.16], [4.68, 1.37, 1.47], [1.98, 5.22, 5.36], [0.68, 4.41, 8.38], [3.92, 5.77, 6.85], [4.59, 7.36, 9.17], [10.16, 1.16, 4.1], [0.06, 8.52, 4.01], [4.65, 9.83, 3.2], [5.75, 2.82, 6.69], [5.29, 10.64, 6.76], [0.51, 2.33, 6.55], [4.15, 8.32, 6.74], [2.4, 9.36, 4.4], [9.34, 8.63, 1.7], [8.58, 7.28, 4.03], [8.46, 3.86, 0.57], [0.5, 10.33, 8.83], [2.53, 1.26, 8.82], [2.21, 0.89, 2.78], [1.49, 7.78, 6.36], [5.81, 8.09, 4.84], [1.81, 3.05, 3.99], [4.25, 6.23, 0.95], [5.57, 3.93, 0.29], [0.91, 7.05, 8.96], [5.53, 3.76, 2.72], [6.97, 8.8, 9.93], [9.25, 3.04, 8.07], [2.28, 7.74, 1.99], [7.12, 2.64, 9.19], [2.9, 3.32, 7.09], [0.36, 2.38, 10.09], [6.16, 5.35, 8.19], [9.19, 8.42, 8.18], [10.14, 4.76, 6.18], [2.45, 5.04, 2.63], [6.59, 8.23, 7.49], [4.25, 9.2, 0.6], [2.94, 9.34, 8.74], [6.23, 5.63, 4.74], [7.86, 3.66, 5.54], [6.46, 6.83, 2.36], [4.14, 3.9, 4.82], [8.46, 9.91, 3.79], [0.42, 5.24, 0.17], [8.62, 0.29, 9.27], [4.87, 1.56, 3.99], [7.43, 1.48, 3.91], [4.3, 3.09, 9.14], [6.77, 6.25, 10.58], [1.93, 10.54, 0.3], [9.27, 5.75, 9.14], [2.58, 2.85, 0.81], [6.79, 9.45, 1.69], [9.75, 0.72, 0.86], [3.04, 0.72, 5.92], [10.72, 2.99, 2.15], [0.01, 5.28, 3.62], [8.25, 4.74, 2.98], [2.83, 5.28, 9.32]], "Si": [[3.27, 4.49, 6.05], [5.72, 6.87, 3.78], [10.52, 3.62, 7.21], [8.71, 0.62, 4.56], [1.47, 4.66, 3.94], [1.98, 10.52, 9.35], [0.14, 5.71, 9.37], [3.21, 6.45, 2.18], [9.28, 8.56, 3.34], [1.08, 8.85, 5.23]], "Zr": [[8.36, 9.98, 0.46], [4.19, 1.63, 7.43], [4.26, 9.77, 5.24], [2.94, 9.65, 2.01], [8.77, 5.49, 4.91], [2.62, 7.29, 7.99], [7.36, 3.8, 7.52], [6.12, 0.46, 2.58], [6.84, 4.87, 1.5], [5.76, 7.95, 0.68], [8.97, 2.15, 10.08], [0.88, 1.5, 1.21], [1.22, 1.26, 5.04], [2.21, 3.29, 9.5], [4.77, 5.28, 9.71], [5.58, 1.97, 10.4], [5.15, 9.32, 8.44], [6.11, 3.18, 4.6], [9.99, 4.65, 1.74], [9.64, 10.22, 7.65], [7.85, 7.09, 8.72]]}}, "density": {"method": "The volume that VASP's r²SCAN+rVV10 gave after the learned potential's quench.", "known_error": "It was 4% from the measured density (root mean square) in 45 oxide glasses and dense films.", "g_per_cm3": 4.87}, "thermal_conductivity": {"method": "Calculated by the harmonic theory of Allen and Feldman, in r²SCAN+rVV10 without spin, by our plane-wave PAW DFT code. That relaxed the cell's atoms again at its volume, to 0.003 eV/Å, and found its force constants by perturbation theory, at 500 eV and Γ. They were interpolated to 4×4×4 wavevectors, with the long-ranged forces of the Born charges. A mode's diffusivity sums its couplings to the others by the heat flux, and we gave that sum's delta function a Gaussian's standard deviation of 1.3 meV, which is four spacings of the lower half of the modes. The modes have Bose–Einstein statistics, and the structure is frozen at every temperature. Anharmonicity, the long free paths of sound waves, any electrons' heat and a film's interfaces are left out.", "known_error": "It usually reads low, and it failed its check on films. For about 55 bulk oxide glasses at room temperature, it gave a median 0.8 of the measured value, and 0.65 to 1.1 for eight in ten. About a quarter of those were measured as diffusivities, which we multiplied by our own heat capacities. For 19 oxide and nitride films the median was 0.8 too, but that range was 0.5 to 1.6, and it predicted the changes between one laboratory's films no better than assuming none. In–Zn and In–Ga–Zn oxides read 0.45 to 0.75, and no oxide of Hf or Zr could be checked. Other temperatures are nearly unchecked, and the cold values can be much lower still, as Si₃N₄'s was at 100 K.", "at_300_k_w_per_m_k": 0.886, "along_x_y_and_z_at_300_k_w_per_m_k": [0.891, 0.826, 0.94], "by_temperature_w_per_m_k": {"100 K": 0.433, "150 K": 0.608, "200 K": 0.734, "250 K": 0.822, "300 K": 0.886, "400 K": 0.967, "500 K": 1.01, "600 K": 1.04}}, "dielectric_response": {"method": "Perturbation theory in r²SCAN+rVV10 by our DFT code, on a shifted 2×2×2 mesh, with the ions' part from the harmonic modes at Γ. One soft mode can dominate that part in a cell.", "known_error": "These weren't themselves checked against measurements. In 356 oxide cells both constants were a median 2% above those of a method in VASP, whose static constant erred by about 25% against measured oxides. That one was 1.6 to 1.8 times too high for five of nine films with much La or Zr, and only 0.4 to 0.6 of the four highest measured constants, those of Nb₂O₅, SrTa₂O₆, LaLuO₃ and a bismuth borate.", "electronic_dielectric_constant": 3.95, "static_dielectric_constant": 16.6, "mean_born_charges_e": {"Hf": 4.81, "O": -2.3, "Si": 3.67, "Zr": 5.02}}, "run_times": ["r²SCAN+rVV10 relaxation, perturbation theory with a field and Allen–Feldman sums in our DFT code (99 atoms): 555 s on 16 vCPUs (AMD EPYC)."]}